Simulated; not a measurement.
{"material": "amorphous Hf₀.₇Y₀.₃O₁.₃₅N₀.₃₄ on GaN", "family": "amorphous insulators on GaN and silicon carbide", "design": {"channel": "GaN", "host": "Hf", "guest": "Y", "share": 0.3, "nitrogen": 0.2}, "what": "one periodic stack of amorphous Hf₀.₇Y₀.₃O₁.₃₅N₀.₃₄ and GaN(0001), with two interfaces", "formula": "Ga120Hf28Y12H18N136O59", "method": "Quenched from the melt with the learned potential PET-MAD, and partly relaxed in r²SCAN with the channel's inner planes held. The barriers use this stack's line-up, HSE06 edges for the channel, and dielectric-dependent PBE0 edges for the vibrating glass. The channel is two mirrored halves, whose backs are capped with hydrogen and face each other across a gap.", "check_against_measurements": {"summary": "Barriers for holes were compared with 18 photoemission values from three groups, mostly of simple oxides on GaN. A change of insulator within one group's values was 0.63 eV off, against 1.03 eV for predicting no change, but among the metal oxides alone it was hardly better than predicting no change. Barriers for electrons failed the same check (1.6 eV off, no better than no change), and oxynitrides, the interface's own dipole and the other properties are unchecked.", "properties": {"barrier for holes": {"bar": "missed, with an error in a change of 0.63 eV, where 0.5 was allowed and predicting no change gives 1.03", "least_change_taken_as_resolved": "0.65 eV"}}, "failed": {"barrier for electrons": "an error in a change of 1.63 eV, against a bar of 0.50 and 1.60 for predicting no change"}}, "known_limit": "Against 12 measured cases on GaN and SiC, ten of this method's conduction edges were within about 0.8 eV, as often high as low. MgO's was about 3 eV too low, and that of an oxide of Al and Ti 1.5 eV too high. So a change in the barrier for electrons between insulators was no better than predicting none.", "caveats": ["By our own rule, a cell is partly crystallised if its cations' strongest Bragg peak is over half a perfect crystal's. Glassy ones have 0.15 to 0.4 of it, and some lie between.", "The hybrid's gaps of these glasses can miss those of real films by about 2 eV either way. Silica's is 9.9 eV against a measured 8.9 (Afanas'ev and Stesmans, 2000), and MgO's barriers on GaN are 2.3 eV for holes and 0.1 for electrons, against a measured 1.2 and 2.8 (Supardan and colleagues, 2019)."], "against_photoemission": "This very pair wasn't compared. In the check's HfO₂ on GaN, the barrier for holes is 0.31 eV above the median of 2 series of measurements (whose values span 1.3 eV). Nitrogen moves the valence edge, and this design may miss by another amount.", "quench_ps": 13.8, "partly_crystallised": false, "strongest_bragg_peak_of_the_cations": 0.457, "barriers_ev": {"electrons": 1.053, "holes": 0.439}, "r2scan_gap_at_one_k_point_ev": 2.105, "largest_force_left_ev_angstrom": 0.111, "structure_from_learned_potential": {"lattice_angstrom": [[9.567, 5.524, 0.0], [-9.567, 5.524, 0.0], [0.0, 0.0, 45.48]], "sites_fractional": [["Ga", 0.0004, 0.5029, 0.6166], ["Ga", 0.1627, 0.8376, 0.6145], ["Ga", 0.9975, 0.0027, 0.6146], ["Ga", 0.1653, 0.3355, 0.6194], ["Ga", 0.3311, 0.6659, 0.6154], ["Ga", 0.3342, 0.1696, 0.6191], ["Ga", 0.5033, 0.5057, 0.6183], ["Ga", 0.6664, 0.8352, 0.6149], ["Ga", 0.4932, 0.9963, 0.6184], ["Ga", 0.6627, 0.3291, 0.6171], ["Ga", 0.8329, 0.67, 0.6182], ["Ga", 0.8323, 0.1677, 0.6172], ["N", 0.1663, 0.6701, 0.6025], ["N", 0.3331, 0.0043, 0.6028], ["N", 0.1681, 0.1706, 0.6037], ["N", 0.3315, 0.4994, 0.6034], ["N", 0.4977, 0.8344, 0.6028], ["N", 0.4995, 0.3361, 0.6035], ["N", 0.6669, 0.6693, 0.6023], ["N", 0.8309, 0.0028, 0.6019], ["N", 0.6626, 0.1619, 0.6039], ["N", 0.8306, 0.4986, 0.6037], ["N", 0.996, 0.835, 0.6018], ["N", 0.9996, 0.3334, 0.6033], ["Ga", 0.1665, 0.6668, 0.5595], ["Ga", 0.3341, 0.0015, 0.56], ["Ga", 0.168, 0.1681, 0.5604], ["Ga", 0.333, 0.4991, 0.5603], ["Ga", 0.4997, 0.834, 0.5597], ["Ga", 0.4997, 0.3337, 0.5605], ["Ga", 0.6667, 0.6663, 0.5598], ["Ga", 0.833, 0.0006, 0.5593], ["Ga", 0.6661, 0.1658, 0.5603], ["Ga", 0.8327, 0.4998, 0.5604], ["Ga", 0.9988, 0.8329, 0.5593], ["Ga", 0.0005, 0.3331, 0.5603], ["N", 0.0, 0.5, 0.5457], ["N", 0.1667, 0.8333, 0.5457], ["N", 0.0, 0.0, 0.5457], ["N", 0.1667, 0.3333, 0.5457], ["N", 0.3333, 0.6667, 0.5457], ["N", 0.3333, 0.1667, 0.5457], ["N", 0.5, 0.5, 0.5457], ["N", 0.6667, 0.8333, 0.5457], ["N", 0.5, 0.0, 0.5457], ["N", 0.6667, 0.3333, 0.5457], ["N", 0.8333, 0.6667, 0.5457], ["N", 0.8333, 0.1667, 0.5457], ["Ga", 0.0, 0.5, 0.5027], ["Ga", 0.1667, 0.8333, 0.5027], ["Ga", 0.0, 0.0, 0.5027], ["Ga", 0.1667, 0.3333, 0.5027], ["Ga", 0.3333, 0.6667, 0.5027], ["Ga", 0.3333, 0.1667, 0.5027], ["Ga", 0.5, 0.5, 0.5027], ["Ga", 0.6667, 0.8333, 0.5027], ["Ga", 0.5, 0.0, 0.5027], ["Ga", 0.6667, 0.3333, 0.5027], ["Ga", 0.8333, 0.6667, 0.5027], ["Ga", 0.8333, 0.1667, 0.5027], ["N", 0.1667, 0.6667, 0.4886], ["N", 0.3333, 1.0, 0.4886], ["N", 0.1667, 0.1667, 0.4886], ["N", 0.3333, 0.5, 0.4886], ["N", 0.5, 0.8333, 0.4886], ["N", 0.5, 0.3333, 0.4886], ["N", 0.6667, 0.6667, 0.4886], ["N", 0.8333, 1.0, 0.4886], ["N", 0.6667, 0.1667, 0.4886], ["N", 0.8333, 0.5, 0.4886], ["N", 0.0, 0.8333, 0.4886], ["N", 1.0, 0.3333, 0.4886], ["Ga", 0.1667, 0.6667, 0.4456], ["Ga", 0.3333, 1.0, 0.4456], ["Ga", 0.1667, 0.1667, 0.4456], ["Ga", 0.3333, 0.5, 0.4456], ["Ga", 0.5, 0.8333, 0.4456], ["Ga", 0.5, 0.3333, 0.4456], ["Ga", 0.6667, 0.6667, 0.4456], ["Ga", 0.8333, 1.0, 0.4456], ["Ga", 0.6667, 0.1667, 0.4456], ["Ga", 0.8333, 0.5, 0.4456], ["Ga", 0.0, 0.8333, 0.4456], ["Ga", 1.0, 0.3333, 0.4456], ["N", 0.0, 0.5, 0.4315], ["N", 0.1667, 0.8333, 0.4315], ["N", 0.0, 0.0, 0.4315], ["N", 0.1667, 0.3333, 0.4315], ["N", 0.3333, 0.6667, 0.4315], ["N", 0.3333, 0.1667, 0.4315], ["N", 0.5, 0.5, 0.4315], ["N", 0.6667, 0.8333, 0.4315], ["N", 0.5, 0.0, 0.4315], ["N", 0.6667, 0.3333, 0.4315], ["N", 0.8333, 0.6667, 0.4315], ["N", 0.8333, 0.1667, 0.4315], ["Ga", 0.0, 0.5, 0.3885], ["Ga", 0.1667, 0.8333, 0.3885], ["Ga", 0.0, 0.0, 0.3885], ["Ga", 0.1667, 0.3333, 0.3885], ["Ga", 0.3333, 0.6667, 0.3885], ["Ga", 0.3333, 0.1667, 0.3885], ["Ga", 0.5, 0.5, 0.3885], ["Ga", 0.6667, 0.8333, 0.3885], ["Ga", 0.5, 0.0, 0.3885], ["Ga", 0.6667, 0.3333, 0.3885], ["Ga", 0.8333, 0.6667, 0.3885], ["Ga", 0.8333, 0.1667, 0.3885], ["N", 0.1667, 0.6667, 0.3744], ["N", 0.3333, 1.0, 0.3744], ["N", 0.1667, 0.1667, 0.3744], ["N", 0.3333, 0.5, 0.3744], ["N", 0.5, 0.8333, 0.3744], ["N", 0.5, 0.3333, 0.3744], ["N", 0.6667, 0.6667, 0.3744], ["N", 0.8333, 1.0, 0.3744], ["N", 0.6667, 0.1667, 0.3744], ["N", 0.8333, 0.5, 0.3744], ["N", 0.0, 0.8333, 0.3744], ["N", 1.0, 0.3333, 0.3744], ["H", 0.3333, 1.0, 0.352], ["H", 0.1667, 0.1667, 0.352], ["H", 0.3333, 0.5, 0.352], ["H", 0.5, 0.8333, 0.352], ["H", 0.6667, 0.6667, 0.352], ["H", 0.6667, 0.1667, 0.352], ["H", 0.8333, 0.5, 0.352], ["H", 0.0, 0.8333, 0.352], ["H", 1.0, 0.3333, 0.352], ["Ga", 0.9961, 0.5025, 0.9965], ["Ga", 0.164, 0.8351, 0.0002], ["Ga", 0.9822, 0.9844, 0.9926], ["Ga", 0.1664, 0.3384, 0.9997], ["Ga", 0.3351, 0.6643, 0.9983], ["Ga", 0.326, 0.1627, 0.0035], ["Ga", 0.4952, 0.4954, 0.0001], ["Ga", 0.6835, 0.8291, 0.9997], ["Ga", 0.5023, 0.9989, 0.008], ["Ga", 0.6653, 0.3321, 0.003], ["Ga", 0.8294, 0.6828, 0.0016], ["Ga", 0.8371, 0.1737, 0.9995], ["N", 0.1669, 0.667, 0.0114], ["N", 0.3334, 0.9962, 0.0153], ["N", 0.1572, 0.1633, 0.0126], ["N", 0.3336, 0.5017, 0.0148], ["N", 0.5073, 0.8319, 0.0117], ["N", 0.4968, 0.3295, 0.015], ["N", 0.6543, 0.6562, 0.0173], ["N", 0.8355, 0.0086, 0.0131], ["N", 0.6691, 0.1667, 0.0154], ["N", 0.832, 0.5072, 0.0123], ["N", 0.0046, 0.8389, 0.0149], ["N", 0.9983, 0.341, 0.0139], ["Ga", 0.1662, 0.666, 0.0559], ["Ga", 0.3315, 0.9992, 0.0585], ["Ga", 0.1628, 0.1654, 0.0559], ["Ga", 0.3336, 0.4998, 0.0571], ["Ga", 0.5012, 0.8302, 0.0571], ["Ga", 0.4996, 0.334, 0.0577], ["Ga", 0.6649, 0.6648, 0.0585], ["Ga", 0.8354, 0.0018, 0.0561], ["Ga", 0.6693, 0.1679, 0.0586], ["Ga", 0.8348, 0.5025, 0.0565], ["Ga", 0.0008, 0.8356, 0.0571], ["Ga", 0.0003, 0.3349, 0.0566], ["N", 0.0, 0.5, 0.0712], ["N", 0.1667, 0.8333, 0.0712], ["N", 0.0, 0.0, 0.0712], ["N", 0.1667, 0.3333, 0.0712], ["N", 0.3333, 0.6667, 0.0712], ["N", 0.3333, 0.1667, 0.0712], ["N", 0.5, 0.5, 0.0712], ["N", 0.6667, 0.8333, 0.0712], ["N", 0.5, 0.0, 0.0712], ["N", 0.6667, 0.3333, 0.0712], ["N", 0.8333, 0.6667, 0.0712], ["N", 0.8333, 0.1667, 0.0712], ["Ga", 0.0, 0.5, 0.1142], ["Ga", 0.1667, 0.8333, 0.1142], ["Ga", 0.0, 0.0, 0.1142], ["Ga", 0.1667, 0.3333, 0.1142], ["Ga", 0.3333, 0.6667, 0.1142], ["Ga", 0.3333, 0.1667, 0.1142], ["Ga", 0.5, 0.5, 0.1142], ["Ga", 0.6667, 0.8333, 0.1142], ["Ga", 0.5, 0.0, 0.1142], ["Ga", 0.6667, 0.3333, 0.1142], ["Ga", 0.8333, 0.6667, 0.1142], ["Ga", 0.8333, 0.1667, 0.1142], ["N", 0.1667, 0.6667, 0.1283], ["N", 0.3333, 1.0, 0.1283], ["N", 0.1667, 0.1667, 0.1283], ["N", 0.3333, 0.5, 0.1283], ["N", 0.5, 0.8333, 0.1283], ["N", 0.5, 0.3333, 0.1283], ["N", 0.6667, 0.6667, 0.1283], ["N", 0.8333, 1.0, 0.1283], ["N", 0.6667, 0.1667, 0.1283], ["N", 0.8333, 0.5, 0.1283], ["N", 0.0, 0.8333, 0.1283], ["N", 1.0, 0.3333, 0.1283], ["Ga", 0.1667, 0.6667, 0.1713], ["Ga", 0.3333, 1.0, 0.1713], ["Ga", 0.1667, 0.1667, 0.1713], ["Ga", 0.3333, 0.5, 0.1713], ["Ga", 0.5, 0.8333, 0.1713], ["Ga", 0.5, 0.3333, 0.1713], ["Ga", 0.6667, 0.6667, 0.1713], ["Ga", 0.8333, 1.0, 0.1713], ["Ga", 0.6667, 0.1667, 0.1713], ["Ga", 0.8333, 0.5, 0.1713], ["Ga", 0.0, 0.8333, 0.1713], ["Ga", 1.0, 0.3333, 0.1713], ["N", 0.0, 0.5, 0.1854], ["N", 0.1667, 0.8333, 0.1854], ["N", 0.0, 0.0, 0.1854], ["N", 0.1667, 0.3333, 0.1854], ["N", 0.3333, 0.6667, 0.1854], ["N", 0.3333, 0.1667, 0.1854], ["N", 0.5, 0.5, 0.1854], ["N", 0.6667, 0.8333, 0.1854], ["N", 0.5, 0.0, 0.1854], ["N", 0.6667, 0.3333, 0.1854], ["N", 0.8333, 0.6667, 0.1854], ["N", 0.8333, 0.1667, 0.1854], ["Ga", 0.0, 0.5, 0.2284], ["Ga", 0.1667, 0.8333, 0.2284], ["Ga", 0.0, 0.0, 0.2284], ["Ga", 0.1667, 0.3333, 0.2284], ["Ga", 0.3333, 0.6667, 0.2284], ["Ga", 0.3333, 0.1667, 0.2284], ["Ga", 0.5, 0.5, 0.2284], ["Ga", 0.6667, 0.8333, 0.2284], ["Ga", 0.5, 0.0, 0.2284], ["Ga", 0.6667, 0.3333, 0.2284], ["Ga", 0.8333, 0.6667, 0.2284], ["Ga", 0.8333, 0.1667, 0.2284], ["N", 0.1667, 0.6667, 0.2425], ["N", 0.3333, 1.0, 0.2425], ["N", 0.1667, 0.1667, 0.2425], ["N", 0.3333, 0.5, 0.2425], ["N", 0.5, 0.8333, 0.2425], ["N", 0.5, 0.3333, 0.2425], ["N", 0.6667, 0.6667, 0.2425], ["N", 0.8333, 1.0, 0.2425], ["N", 0.6667, 0.1667, 0.2425], ["N", 0.8333, 0.5, 0.2425], ["N", 0.0, 0.8333, 0.2425], ["N", 1.0, 0.3333, 0.2425], ["H", 0.3333, 1.0, 0.2649], ["H", 0.1667, 0.1667, 0.2649], ["H", 0.3333, 0.5, 0.2649], ["H", 0.5, 0.8333, 0.2649], ["H", 0.6667, 0.6667, 0.2649], ["H", 0.6667, 0.1667, 0.2649], ["H", 0.8333, 0.5, 0.2649], ["H", 0.0, 0.8333, 0.2649], ["H", 1.0, 0.3333, 0.2649], ["O", 0.94, 0.9219, 0.7095], ["O", 0.2726, 0.2183, 0.8103], ["O", 0.6719, 0.8472, 0.7119], ["Y", 0.523, 0.4591, 0.7467], ["Hf", 0.7614, 0.1304, 0.8758], ["Y", 0.6514, 0.5194, 0.8732], ["O", 0.2696, 0.3931, 0.7621], ["N", 0.7171, 0.4421, 0.8338], ["Hf", 0.2916, 0.5756, 0.7403], ["O", 0.4894, 0.2717, 0.7687], ["N", 0.3128, 0.5609, 0.8165], ["O", 0.308, 0.6261, 0.8991], ["Hf", 0.5624, 0.895, 0.7386], ["Hf", 0.8899, 0.8856, 0.8678], ["N", 0.5838, 0.1746, 0.8111], ["O", 0.8119, 0.1685, 0.8331], ["O", 0.7761, 0.6124, 0.7394], ["Hf", 0.8538, 0.054, 0.7967], ["O", 0.9923, 0.0453, 0.7663], ["N", 0.4978, 0.4842, 0.9576], ["O", 0.5427, 0.6191, 0.9046], ["O", 0.8317, 0.7239, 0.8937], ["O", 0.1576, 0.8481, 0.6551], ["N", 0.0638, 0.8403, 0.7662], ["Hf", 0.8195, 0.3531, 0.8138], ["O", 0.0052, 0.26, 0.7858], ["N", 0.9248, 0.2858, 0.9016], ["Hf", 0.2016, 0.0217, 0.932], ["Hf", 0.3438, 0.3484, 0.681], ["Hf", 0.5214, 0.6734, 0.8048], ["O", 0.6457, 0.2975, 0.6583], ["O", 0.9184, 0.1593, 0.7119], ["O", 0.5204, 0.3369, 0.707], ["Y", 0.5227, 0.7651, 0.8731], ["N", 0.1767, 0.383, 0.9598], ["O", 0.8587, 0.2074, 0.9582], ["Hf", 0.4373, 0.0739, 0.8869], ["Hf", 0.5052, 0.3122, 0.8155], ["Hf", 0.9746, 0.3473, 0.6838], ["N", 0.1829, 0.646, 0.7641], ["O", 0.7568, 0.9498, 0.8843], ["O", 0.0555, 0.068, 0.951], ["Hf", 0.1939, 0.3491, 0.8077], ["Y", 0.9481, 0.5343, 0.7447], ["Hf", 0.2705, 0.7957, 0.6805], ["N", 0.3842, 0.7627, 0.715], ["O", 0.9407, 0.5627, 0.7948], ["O", 0.854, 0.406, 0.7058], ["O", 0.6482, 0.1891, 0.9031], ["O", 0.4537, 0.3788, 0.8532], ["N", 0.5028, 0.5248, 0.6598], ["O", 0.1538, 0.8525, 0.9593], ["Y", 0.7164, 0.6611, 0.9349], ["Y", 0.7341, 0.4949, 0.684], ["O", 0.1311, 0.2961, 0.8485], ["O", 0.3436, 0.1472, 0.9636], ["Hf", 0.8904, 0.8304, 0.7481], ["O", 0.2093, 0.342, 0.9052], ["O", 0.5417, 0.8455, 0.8234], ["O", 0.4186, 0.5268, 0.7126], ["O", 0.4574, 0.9789, 0.6601], ["Y", 0.1793, 0.6974, 0.9311], ["Y", 0.809, 0.6478, 0.8088], ["O", 0.4892, 0.701, 0.7627], ["Hf", 0.4469, 0.9663, 0.8224], ["Y", 0.2518, 0.2152, 0.8685], ["Y", 0.1273, 0.9857, 0.8067], ["Hf", 0.8121, 0.3389, 0.9321], ["O", 0.6687, 0.7041, 0.8445], ["O", 0.9863, 0.8017, 0.8401], ["O", 0.8447, 0.1675, 0.659], ["O", 0.0175, 0.4514, 0.8329], ["Hf", 0.5059, 0.691, 0.6804], ["Y", 0.1367, 0.9991, 0.6842], ["O", 0.1704, 0.341, 0.6616], ["O", 0.5693, 0.516, 0.7951], ["O", 0.0711, 0.6375, 0.8877], ["N", 0.2755, 0.9069, 0.9057], ["Hf", 0.5929, 0.1667, 0.7649], ["N", 0.3393, 0.1763, 0.6616], ["N", 0.8127, 0.8095, 0.9718], ["O", 0.6655, 0.8498, 0.6564], ["O", 0.0771, 0.994, 0.8892], ["O", 0.9545, 0.0096, 0.8287], ["O", 0.5396, 0.9816, 0.8664], ["O", 0.2061, 0.2048, 0.7136], ["O", 0.7862, 0.3296, 0.7691], ["Hf", 0.2292, 0.838, 0.7459], ["O", 0.8307, 0.6673, 0.6577], ["O", 0.5757, 0.0804, 0.7228], ["N", 0.3733, 0.1975, 0.9086], ["O", 0.6506, 0.2843, 0.963], ["O", 0.4082, 0.9523, 0.7735], ["Hf", 0.5056, 0.3144, 0.9416], ["O", 0.0198, 0.4991, 0.6564], ["Y", 0.1146, 0.4528, 0.8752], ["Hf", 0.8337, 0.9938, 0.682], ["Hf", 0.0804, 0.2288, 0.7404], ["O", 0.7707, 0.8185, 0.7848], ["O", 0.696, 0.4505, 0.9188], ["Hf", 0.152, 0.618, 0.8081], ["O", 0.3052, 0.9751, 0.7079], ["O", 0.1089, 0.7124, 0.7114], ["O", 0.3448, 0.6849, 0.6572], ["O", 0.3441, 0.6733, 0.9571], ["O", 0.9821, 0.0085, 0.6552], ["O", 0.9706, 0.51, 0.9543], ["O", 0.1059, 0.421, 0.7218], ["Hf", 0.3482, 0.5161, 0.9322], ["Hf", 0.1484, 0.8195, 0.8669], ["N", 0.2409, 0.7959, 0.8305], ["Hf", 0.492, 0.1501, 0.6849], ["Hf", 0.0415, 0.2339, 0.9347], ["N", 0.3318, 0.0545, 0.8486], ["O", 0.6891, 0.0276, 0.7719]]}, "structure_after_r2scan": {"lattice_angstrom": [[9.567, 5.524, 0.0], [-9.567, 5.524, 0.0], [0.0, 0.0, 45.48]], "sites_fractional": [["Ga", 0.0016, 0.5017, 0.6168], ["Ga", 0.1635, 0.8364, 0.6145], ["Ga", 0.9981, 0.0015, 0.6148], ["Ga", 0.1659, 0.3342, 0.6191], ["Ga", 0.332, 0.6651, 0.6153], ["Ga", 0.3345, 0.1681, 0.6192], ["Ga", 0.5037, 0.5047, 0.6184], ["Ga", 0.667, 0.834, 0.6149], ["Ga", 0.4939, 0.9954, 0.6183], ["Ga", 0.6633, 0.3284, 0.6172], ["Ga", 0.8333, 0.6681, 0.618], ["Ga", 0.833, 0.1669, 0.6172], ["N", 0.1671, 0.6692, 0.6025], ["N", 0.3337, 0.0031, 0.6026], ["N", 0.1683, 0.1692, 0.6036], ["N", 0.332, 0.4986, 0.6033], ["N", 0.4986, 0.8336, 0.6026], ["N", 0.5002, 0.3351, 0.6035], ["N", 0.6676, 0.6684, 0.6023], ["N", 0.8316, 0.0019, 0.6019], ["N", 0.6633, 0.1614, 0.6038], ["N", 0.8316, 0.4972, 0.6036], ["N", 0.9967, 0.834, 0.6019], ["N", 0.0003, 0.3324, 0.6032], ["Ga", 0.1666, 0.6667, 0.5596], ["Ga", 0.3341, 0.0015, 0.56], ["Ga", 0.168, 0.168, 0.5605], ["Ga", 0.3331, 0.499, 0.5603], ["Ga", 0.4998, 0.834, 0.5597], ["Ga", 0.4998, 0.3337, 0.5606], ["Ga", 0.6667, 0.6662, 0.5599], ["Ga", 0.8331, 0.0006, 0.5594], ["Ga", 0.6661, 0.1658, 0.5604], ["Ga", 0.8328, 0.4996, 0.5605], ["Ga", 0.9988, 0.8329, 0.5594], ["Ga", 0.0006, 0.3331, 0.5603], ["N", 0.0, 0.5, 0.5457], ["N", 0.1667, 0.8333, 0.5457], ["N", 0.0, 0.0, 0.5457], ["N", 0.1667, 0.3333, 0.5457], ["N", 0.3333, 0.6667, 0.5457], ["N", 0.3333, 0.1667, 0.5457], ["N", 0.5, 0.5, 0.5457], ["N", 0.6667, 0.8333, 0.5457], ["N", 0.5, 0.0, 0.5457], ["N", 0.6667, 0.3333, 0.5457], ["N", 0.8333, 0.6667, 0.5457], ["N", 0.8333, 0.1667, 0.5457], ["Ga", 0.0, 0.5, 0.5027], ["Ga", 0.1667, 0.8333, 0.5027], ["Ga", 0.0, 0.0, 0.5027], ["Ga", 0.1667, 0.3333, 0.5027], ["Ga", 0.3333, 0.6667, 0.5027], ["Ga", 0.3333, 0.1667, 0.5027], ["Ga", 0.5, 0.5, 0.5027], ["Ga", 0.6667, 0.8333, 0.5027], ["Ga", 0.5, 0.0, 0.5027], ["Ga", 0.6667, 0.3333, 0.5027], ["Ga", 0.8333, 0.6667, 0.5027], ["Ga", 0.8333, 0.1667, 0.5027], ["N", 0.1667, 0.6667, 0.4886], ["N", 0.3333, 1.0, 0.4886], ["N", 0.1667, 0.1667, 0.4886], ["N", 0.3333, 0.5, 0.4886], ["N", 0.5, 0.8333, 0.4886], ["N", 0.5, 0.3333, 0.4886], ["N", 0.6667, 0.6667, 0.4886], ["N", 0.8333, 1.0, 0.4886], ["N", 0.6667, 0.1667, 0.4886], ["N", 0.8333, 0.5, 0.4886], ["N", 0.0, 0.8333, 0.4886], ["N", 1.0, 0.3333, 0.4886], ["Ga", 0.1667, 0.6667, 0.4456], ["Ga", 0.3333, 1.0, 0.4456], ["Ga", 0.1667, 0.1667, 0.4456], ["Ga", 0.3333, 0.5, 0.4456], ["Ga", 0.5, 0.8333, 0.4456], ["Ga", 0.5, 0.3333, 0.4456], ["Ga", 0.6667, 0.6667, 0.4456], ["Ga", 0.8333, 1.0, 0.4456], ["Ga", 0.6667, 0.1667, 0.4456], ["Ga", 0.8333, 0.5, 0.4456], ["Ga", 0.0, 0.8333, 0.4456], ["Ga", 1.0, 0.3333, 0.4456], ["N", 0.0, 0.5, 0.4315], ["N", 0.1667, 0.8333, 0.4315], ["N", 0.0, 0.0, 0.4315], ["N", 0.1667, 0.3333, 0.4315], ["N", 0.3333, 0.6667, 0.4315], ["N", 0.3333, 0.1667, 0.4315], ["N", 0.5, 0.5, 0.4315], ["N", 0.6667, 0.8333, 0.4315], ["N", 0.5, 0.0, 0.4315], ["N", 0.6667, 0.3333, 0.4315], ["N", 0.8333, 0.6667, 0.4315], ["N", 0.8333, 0.1667, 0.4315], ["Ga", 0.0, 0.5, 0.3885], ["Ga", 0.1667, 0.8333, 0.3885], ["Ga", 0.0, 0.0, 0.3885], ["Ga", 0.1667, 0.3333, 0.3885], ["Ga", 0.3333, 0.6667, 0.3885], ["Ga", 0.3333, 0.1667, 0.3885], ["Ga", 0.5, 0.5, 0.3885], ["Ga", 0.6667, 0.8333, 0.3885], ["Ga", 0.5, 0.0, 0.3885], ["Ga", 0.6667, 0.3333, 0.3885], ["Ga", 0.8333, 0.6667, 0.3885], ["Ga", 0.8333, 0.1667, 0.3885], ["N", 0.1667, 0.6667, 0.3744], ["N", 0.3333, 1.0, 0.3744], ["N", 0.1667, 0.1667, 0.3744], ["N", 0.3333, 0.5, 0.3744], ["N", 0.5, 0.8333, 0.3744], ["N", 0.5, 0.3333, 0.3744], ["N", 0.6667, 0.6667, 0.3744], ["N", 0.8333, 1.0, 0.3744], ["N", 0.6667, 0.1667, 0.3744], ["N", 0.8333, 0.5, 0.3744], ["N", 0.0, 0.8333, 0.3744], ["N", 1.0, 0.3333, 0.3744], ["H", 0.3333, 1.0, 0.352], ["H", 0.1667, 0.1667, 0.352], ["H", 0.3333, 0.5, 0.352], ["H", 0.5, 0.8333, 0.352], ["H", 0.6667, 0.6667, 0.352], ["H", 0.6667, 0.1667, 0.352], ["H", 0.8333, 0.5, 0.352], ["H", 0.0, 0.8333, 0.352], ["H", 1.0, 0.3333, 0.352], ["Ga", 0.9969, 0.5019, 0.9961], ["Ga", 0.1649, 0.8342, 0.9999], ["Ga", 0.9824, 0.9826, 0.992], ["Ga", 0.1671, 0.3383, 0.9993], ["Ga", 0.3361, 0.6637, 0.998], ["Ga", 0.3269, 0.1618, 0.0032], ["Ga", 0.4965, 0.495, 0.9996], ["Ga", 0.6845, 0.8283, 0.9993], ["Ga", 0.5033, 0.9993, 0.0073], ["Ga", 0.6661, 0.3308, 0.0026], ["Ga", 0.8299, 0.6821, 0.0012], ["Ga", 0.8384, 0.1728, 0.9993], ["N", 0.1678, 0.6662, 0.0115], ["N", 0.334, 0.9955, 0.0152], ["N", 0.1586, 0.1631, 0.0124], ["N", 0.3349, 0.5015, 0.0146], ["N", 0.5081, 0.832, 0.0116], ["N", 0.4979, 0.3289, 0.0148], ["N", 0.6555, 0.656, 0.0172], ["N", 0.8367, 0.0076, 0.0131], ["N", 0.6704, 0.1661, 0.0154], ["N", 0.8325, 0.5065, 0.012], ["N", 0.0054, 0.8382, 0.0147], ["N", 0.9991, 0.3407, 0.0138], ["Ga", 0.1662, 0.6658, 0.0557], ["Ga", 0.3316, 0.9991, 0.0583], ["Ga", 0.1628, 0.1654, 0.0556], ["Ga", 0.3338, 0.4997, 0.0569], ["Ga", 0.5014, 0.8303, 0.0568], ["Ga", 0.4997, 0.3341, 0.0575], ["Ga", 0.6648, 0.6647, 0.0584], ["Ga", 0.8355, 0.0018, 0.056], ["Ga", 0.6693, 0.1678, 0.0584], ["Ga", 0.8349, 0.5026, 0.0562], ["Ga", 0.0009, 0.8357, 0.0569], ["Ga", 0.0004, 0.335, 0.0564], ["N", 0.0, 0.5, 0.0712], ["N", 0.1667, 0.8333, 0.0712], ["N", 0.0, 0.0, 0.0712], ["N", 0.1667, 0.3333, 0.0712], ["N", 0.3333, 0.6667, 0.0712], ["N", 0.3333, 0.1667, 0.0712], ["N", 0.5, 0.5, 0.0712], ["N", 0.6667, 0.8333, 0.0712], ["N", 0.5, 0.0, 0.0712], ["N", 0.6667, 0.3333, 0.0712], ["N", 0.8333, 0.6667, 0.0712], ["N", 0.8333, 0.1667, 0.0712], ["Ga", 0.0, 0.5, 0.1142], ["Ga", 0.1667, 0.8333, 0.1142], ["Ga", 0.0, 0.0, 0.1142], ["Ga", 0.1667, 0.3333, 0.1142], ["Ga", 0.3333, 0.6667, 0.1142], ["Ga", 0.3333, 0.1667, 0.1142], ["Ga", 0.5, 0.5, 0.1142], ["Ga", 0.6667, 0.8333, 0.1142], ["Ga", 0.5, 0.0, 0.1142], ["Ga", 0.6667, 0.3333, 0.1142], ["Ga", 0.8333, 0.6667, 0.1142], ["Ga", 0.8333, 0.1667, 0.1142], ["N", 0.1667, 0.6667, 0.1283], ["N", 0.3333, 1.0, 0.1283], ["N", 0.1667, 0.1667, 0.1283], ["N", 0.3333, 0.5, 0.1283], ["N", 0.5, 0.8333, 0.1283], ["N", 0.5, 0.3333, 0.1283], ["N", 0.6667, 0.6667, 0.1283], ["N", 0.8333, 1.0, 0.1283], ["N", 0.6667, 0.1667, 0.1283], ["N", 0.8333, 0.5, 0.1283], ["N", 0.0, 0.8333, 0.1283], ["N", 1.0, 0.3333, 0.1283], ["Ga", 0.1667, 0.6667, 0.1713], ["Ga", 0.3333, 1.0, 0.1713], ["Ga", 0.1667, 0.1667, 0.1713], ["Ga", 0.3333, 0.5, 0.1713], ["Ga", 0.5, 0.8333, 0.1713], ["Ga", 0.5, 0.3333, 0.1713], ["Ga", 0.6667, 0.6667, 0.1713], ["Ga", 0.8333, 1.0, 0.1713], ["Ga", 0.6667, 0.1667, 0.1713], ["Ga", 0.8333, 0.5, 0.1713], ["Ga", 0.0, 0.8333, 0.1713], ["Ga", 1.0, 0.3333, 0.1713], ["N", 0.0, 0.5, 0.1854], ["N", 0.1667, 0.8333, 0.1854], ["N", 0.0, 0.0, 0.1854], ["N", 0.1667, 0.3333, 0.1854], ["N", 0.3333, 0.6667, 0.1854], ["N", 0.3333, 0.1667, 0.1854], ["N", 0.5, 0.5, 0.1854], ["N", 0.6667, 0.8333, 0.1854], ["N", 0.5, 0.0, 0.1854], ["N", 0.6667, 0.3333, 0.1854], ["N", 0.8333, 0.6667, 0.1854], ["N", 0.8333, 0.1667, 0.1854], ["Ga", 0.0, 0.5, 0.2284], ["Ga", 0.1667, 0.8333, 0.2284], ["Ga", 0.0, 0.0, 0.2284], ["Ga", 0.1667, 0.3333, 0.2284], ["Ga", 0.3333, 0.6667, 0.2284], ["Ga", 0.3333, 0.1667, 0.2284], ["Ga", 0.5, 0.5, 0.2284], ["Ga", 0.6667, 0.8333, 0.2284], ["Ga", 0.5, 0.0, 0.2284], ["Ga", 0.6667, 0.3333, 0.2284], ["Ga", 0.8333, 0.6667, 0.2284], ["Ga", 0.8333, 0.1667, 0.2284], ["N", 0.1667, 0.6667, 0.2425], ["N", 0.3333, 1.0, 0.2425], ["N", 0.1667, 0.1667, 0.2425], ["N", 0.3333, 0.5, 0.2425], ["N", 0.5, 0.8333, 0.2425], ["N", 0.5, 0.3333, 0.2425], ["N", 0.6667, 0.6667, 0.2425], ["N", 0.8333, 1.0, 0.2425], ["N", 0.6667, 0.1667, 0.2425], ["N", 0.8333, 0.5, 0.2425], ["N", 0.0, 0.8333, 0.2425], ["N", 1.0, 0.3333, 0.2425], ["H", 0.3333, 1.0, 0.2649], ["H", 0.1667, 0.1667, 0.2649], ["H", 0.3333, 0.5, 0.2649], ["H", 0.5, 0.8333, 0.2649], ["H", 0.6667, 0.6667, 0.2649], ["H", 0.6667, 0.1667, 0.2649], ["H", 0.8333, 0.5, 0.2649], ["H", 0.0, 0.8333, 0.2649], ["H", 1.0, 0.3333, 0.2649], ["O", 0.9382, 0.9187, 0.7093], ["O", 0.2714, 0.2157, 0.8098], ["O", 0.6707, 0.8452, 0.7116], ["Y", 0.5191, 0.4522, 0.7471], ["Hf", 0.7629, 0.1267, 0.8758], ["Y", 0.6524, 0.5148, 0.8729], ["O", 0.2701, 0.389, 0.7619], ["N", 0.7168, 0.4369, 0.8334], ["Hf", 0.2919, 0.5722, 0.7406], ["O", 0.4889, 0.2663, 0.769], ["N", 0.314, 0.5597, 0.8158], ["O", 0.3111, 0.6256, 0.8989], ["Hf", 0.5617, 0.8918, 0.7388], ["Hf", 0.8906, 0.8806, 0.8674], ["N", 0.5885, 0.172, 0.8106], ["O", 0.814, 0.165, 0.8332], ["O", 0.7761, 0.6096, 0.7391], ["Hf", 0.8534, 0.0511, 0.797], ["O", 0.9914, 0.0417, 0.7662], ["N", 0.5009, 0.4829, 0.9573], ["O", 0.545, 0.618, 0.9044], ["O", 0.8341, 0.7193, 0.8934], ["O", 0.1587, 0.8457, 0.6549], ["N", 0.0647, 0.8385, 0.7656], ["Hf", 0.8214, 0.3504, 0.8133], ["O", 0.0051, 0.2564, 0.7858], ["N", 0.9265, 0.2835, 0.9015], ["Hf", 0.2045, 0.0197, 0.9317], ["Hf", 0.3425, 0.3445, 0.6812], ["Hf", 0.5234, 0.6699, 0.8045], ["O", 0.6455, 0.297, 0.6582], ["O", 0.9201, 0.1575, 0.7116], ["O", 0.5184, 0.3314, 0.7071], ["Y", 0.5263, 0.7635, 0.8727], ["N", 0.1778, 0.3822, 0.9594], ["O", 0.86, 0.2038, 0.9582], ["Hf", 0.4405, 0.0729, 0.8865], ["Hf", 0.5031, 0.3046, 0.8158], ["Hf", 0.9745, 0.3453, 0.684], ["N", 0.1824, 0.6439, 0.7638], ["O", 0.7597, 0.9473, 0.8841], ["O", 0.0568, 0.0657, 0.9507], ["Hf", 0.1939, 0.347, 0.8076], ["Y", 0.9492, 0.5338, 0.7444], ["Hf", 0.2706, 0.792, 0.6805], ["N", 0.3838, 0.758, 0.7149], ["O", 0.9414, 0.5598, 0.7949], ["O", 0.8545, 0.4056, 0.7051], ["O", 0.6515, 0.1889, 0.9026], ["O", 0.4535, 0.3791, 0.8529], ["N", 0.5034, 0.5218, 0.6598], ["O", 0.1563, 0.8505, 0.9591], ["Y", 0.7188, 0.6596, 0.9343], ["Y", 0.7309, 0.4935, 0.6847], ["O", 0.1327, 0.2939, 0.8484], ["O", 0.3459, 0.1452, 0.9635], ["Hf", 0.8897, 0.8273, 0.748], ["O", 0.211, 0.3411, 0.9051], ["O", 0.5469, 0.8441, 0.8229], ["O", 0.4185, 0.5226, 0.7125], ["O", 0.4596, 0.9787, 0.6596], ["Y", 0.1838, 0.6971, 0.9303], ["Y", 0.8086, 0.6433, 0.8086], ["O", 0.4907, 0.6981, 0.7626], ["Hf", 0.4517, 0.9642, 0.8219], ["Y", 0.2535, 0.2128, 0.8682], ["Y", 0.1248, 0.9841, 0.8058], ["Hf", 0.8133, 0.3361, 0.932], ["O", 0.6735, 0.702, 0.8445], ["O", 0.9873, 0.7986, 0.8394], ["O", 0.8458, 0.1658, 0.6587], ["O", 0.0205, 0.4476, 0.8323], ["Hf", 0.5067, 0.6888, 0.6806], ["Y", 0.1357, 0.994, 0.6846], ["O", 0.1725, 0.3379, 0.661], ["O", 0.5675, 0.5106, 0.7952], ["O", 0.075, 0.6373, 0.8869], ["N", 0.2776, 0.9057, 0.9052], ["Hf", 0.5959, 0.1652, 0.7646], ["N", 0.338, 0.1726, 0.6615], ["N", 0.8135, 0.8086, 0.9713], ["O", 0.6662, 0.8461, 0.6561], ["O", 0.0788, 0.9891, 0.8888], ["O", 0.9548, 0.0063, 0.8288], ["O", 0.5422, 0.9782, 0.8664], ["O", 0.2045, 0.2006, 0.7137], ["O", 0.7881, 0.3283, 0.7685], ["Hf", 0.2306, 0.8367, 0.7458], ["O", 0.8309, 0.6619, 0.6574], ["O", 0.5761, 0.0776, 0.7224], ["N", 0.3756, 0.1958, 0.9085], ["O", 0.6509, 0.2792, 0.963], ["O", 0.4114, 0.9483, 0.7731], ["Hf", 0.5077, 0.3119, 0.9413], ["O", 0.0255, 0.4976, 0.6563], ["Y", 0.1167, 0.4507, 0.8748], ["Hf", 0.8338, 0.9913, 0.682], ["Hf", 0.0799, 0.2261, 0.7404], ["O", 0.7709, 0.8139, 0.7848], ["O", 0.6979, 0.4477, 0.9188], ["Hf", 0.1535, 0.6171, 0.808], ["O", 0.3069, 0.9723, 0.7074], ["O", 0.1092, 0.713, 0.7113], ["O", 0.3481, 0.6843, 0.6568], ["O", 0.3473, 0.6722, 0.9571], ["O", 0.9822, 0.0051, 0.6552], ["O", 0.972, 0.5086, 0.9543], ["O", 0.1073, 0.4188, 0.7214], ["Hf", 0.3506, 0.5152, 0.9318], ["Hf", 0.1502, 0.8189, 0.8665], ["N", 0.2442, 0.7957, 0.8303], ["Hf", 0.4927, 0.1472, 0.685], ["Hf", 0.043, 0.232, 0.9344], ["N", 0.339, 0.0589, 0.8479], ["O", 0.6934, 0.0266, 0.7713]]}, "definitions": "The barrier for holes is the channel's valence edge less the insulator's, and that for electrons is the insulator's conduction edge less the channel's. By our own rule, the glass's valence edge passes over one filled level for every 20 anions, which in oxides usually puts it 0.2 to 0.7 eV under the highest, and with nitrogen can put it further. Its conduction edge passes over up to as many empty levels that are spread over fewer than ten atoms.", "run_times": ["r²SCAN and HSE06 on the channel's crystal (4 atoms): 11 s on 16 vCPUs (Intel Xeon).", "melt, quench and vibrations of the glass with PET-MAD, 6 runs (99 atoms): 637 to 1,018 s each on 4 vCPUs (Intel Xeon).", "r²SCAN relaxation of the glass in the DFT code, 6 runs (99 atoms): 242 to 584 s each on 16 vCPUs (Intel Xeon).", "levels of the glass in the DFT code, once with HSE06 and twice with dielectric-dependent PBE0, 6 runs (99 atoms): 622 to 1,097 s each on 16 vCPUs (Intel Xeon).", "melt and quench of the insulator on the channel with PET-MAD, 10 runs (283 atoms): 491 to 1,580 s each on 16 vCPUs (AMD EPYC, Intel Xeon).", "r²SCAN relaxation of the stack in the DFT code, 10 runs (373 atoms): 401 to 989 s each on 16 vCPUs (Intel Xeon)."]}